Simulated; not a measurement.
{"formula": "CaPtAu", "space_group": "Imma", "property": "orbital make-up of the electronic states", "method": {"name": "r²SCAN, with Löwdin's projections of the states", "program": "our DFT code", "known_error": "In our tests on 61 crystals, our DFT code and VASP agreed within 0.05 eV on a centre and 1 point on a share nine times in ten, but another choice of orbitals often changes a share by 10 to 60% of itself, and typically moves a centre by 0.1 eV, or by 0.3 for an early metal's d and 0.7 for a metal's p."}, "notes": ["Our DFT code projects the states on free atoms' orbitals, made orthogonal by Löwdin's method, and our own script averages over energy, so counts and shares are approximate.", "A shell's centre is the mean energy of the middle 80% of its filled states, over all its element's atoms, and its marks are the means around their 10% and 90% points. Its count includes its share of the bonds, so a formally empty shell has one too.", "Energies are from the Fermi level, and states are counted down to −12 eV. A shell may have gaps between its marks, so its centre is a mean and needn't be a level. Weight in a distant band can pull a mark far out, and the centre too.", "Densities of states are of both spins, and are converged to about 5%, except beside narrow peaks and in dips. Those at the Fermi level are averaged over about 0.1 eV, so beside a steep edge they take in its tail.", "The empty d shell of Ca is projected on for the shares, and not for the counts.", "The d shell of Ca is wide enough to take in part of the neighbours' states, so its weight at the Fermi level can be too high.", "These states are calculated without spin–orbit coupling, which would split Au 5d and Pt 5d."], "caution": "Some of these results are doubtful; see the notes after them.", "values": {"filled_shells": {"Pt 5d": {"electrons_per_atom": 9.3, "centre_eV": -3.03, "lower_mark_eV": -5.4, "upper_mark_eV": -1.4}, "Au 5d": {"electrons_per_atom": 9.7, "centre_eV": -5.01, "lower_mark_eV": -6.4, "upper_mark_eV": -2.7}}, "states_at_the_fermi_level_per_eV_per_atom": 0.29, "mean_states_per_eV_per_atom_in_ranges_from_the_fermi_level": {"−1.5 to 0 eV": 0.45, "−0.3 to 0 eV": 0.35, "0 to 0.3 eV": 0.3, "0 to 1.5 eV": 0.42}, "shares_at_the_fermi_level_percent": {"Pt 5d": 21, "Ca 3d": 19, "Au 5d": 8, "the rest": 52}, "states_at_the_fermi_level_per_eV_per_atom_of_its_element": {"Ca 3d": 0.16, "Pt 5d": 0.18, "Au 5d": 0.065}}, "structure": {"cell": {"a": 5.494, "b": 5.564, "c": 7.755}, "sites": [["Ca", "4e", 0, 0.25, 0.629], ["Pt", "4a", 0, 0, 0], ["Au", "4c", 0.25, 0.25, 0.25]], "relaxed_in": "r²SCAN", "starting_structure": "a calculated one from the Alexandria database"}, "ground_state": {"method": "r²SCAN", "program": "our DFT code", "energy_above_hull_meV_per_atom": 49, "magnetic_order": "none"}, "notes_on_the_results": {"notes": ["Within 1.5 eV of the Fermi level the density of states, per eV and atom and averaged over about 0.1 eV, is highest (0.76) at the lower end of that range. Within 1.5 eV of the Fermi level it is lowest (0.28) at +0.05 eV.", "The rest of the states lies in shells that aren't named, such as most elements' outer s, or in no orbital, as between the atoms. At the Fermi level it is so large that the named shells are a poor description. Most metals' empty p shells aren't projected on, so their neighbours' counts and shares take in part of that weight."]}, "run_times": {"this_property": ["Our DFT code, r²SCAN single point with density of states, 2 runs (6 atoms, 9×9×9 k-mesh, 17×17×17 k-mesh for the density of states): 25 to 27 s each on 16 vCPUs (AMD EPYC).", "Of these, the runs added for the analysis of the shells (methods run: r²SCAN) used 6.7 vCPU-minutes.", "Of these, the runs added for the analysis of the Fermi level (methods run: r²SCAN) used 7.2 vCPU-minutes.", "A calculation may also rest on runs that weren't added for it."]}}